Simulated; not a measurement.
{"property": "capture of carriers at a defect's level", "host": "wurtzite AlN", "formula": "AlN", "space_group": "P6_3mc", "defect": "Ca on a site of Al next to Zr on a site of Al", "symbol": "Ca_Al–Zr_Al", "level": "(0/-1)", "series": ["Capture at the levels of Ca_Al–Zr_Al in wurtzite AlN", "Capture at the (0/-1) level of Ca_Al in wurtzite AlN, alone and with a neighbouring defect", "Capture at the (0/-1) level of Zr_Al in wurtzite AlN, alone and with a neighbouring defect"], "method": "Every value is calculated by DFT, and not measured, in our plane-wave PAW DFT code. Each is under its method's name: the screened hybrid HSE06; DD-r²SCAN, which is r²SCAN with a share of 1/ε∞ = 0.236 of unscreened exact exchange; the middle-range hybrid HISS; or plain r²SCAN, whose gap is too narrow. The cell has 160 sites, on r²SCAN's lattice, with one mean-value k-point and smooth cutoffs centred on 480 eV (HSE06 and HISS) and 510 eV (DD-r²SCAN and r²SCAN). Each charge's start came from a search of many sites, shapes and spins in r²SCAN and HSE06, on an earlier build. HSE06 relaxed those starts. To find two states that a downhill path joins, one charge's structure is then given the other charge and relaxed. Each method relaxed both states at those spins, and followed each along the line through the minima, with closed shells kept unpolarised. Lower electronic states were searched for at both minima's structures, and not at the other points. The points take a looser SCF tolerance than the default, which moved a test's energy by under 0.2 meV. Where the carrier leaves its orbital on the defect, the difference of the two curves is extended as a straight line. Levels have Kumagai and Oba's correction (Phys. Rev. B 89, 195205), and count from that method's own band edges. The ions beyond the cell are added, as a second vibration that a point charge displaces, to the relaxation energies, Huang–Rhys factors, light, barriers and cross-sections. Cross-sections follow Alkauskas, Yan and Van de Walle (Phys. Rev. B 90, 075202), on each method's anharmonic curves. All take HSE06's electron–phonon coupling with the bands within 26 meV of the edge, uncorrected for the cell's charge, and a point charge's Sommerfeld factor at HSE06's harmonic mean mass. That analysis is by our own code. There is no spin–orbit coupling, dispersion term, vibrational entropy or narrowing of the gap by vibrations.", "lab_check": {"result": "This kind missed most of the marks that were set before it was compared with measurements. Only its levels passed. The figures are HSE06's, mostly for Si, Ge and GaN, and no gate oxide or silicon nitride was checked.", "levels": "Passed in HSE06 and DD-r²SCAN, and missed in the other two. 55 of 57 were found, and missed by 0.13 eV on average (10% of the gap), and by up to 0.67. DD-r²SCAN's missed by 0.13, HISS's by 0.18 and r²SCAN's by 0.28. Differences within a host missed by 0.14 eV, which is 90% of their mean size, though those over 0.2 eV had the right sign in 93% of pairs. The only three in oxides (Ga₂O₃ and ZnO) were all about 0.4 eV too shallow (34 to 71% of their depth). HSE06's gaps of GaN and AlN are 8% too narrow, and the other hybrids' 5 to 16% too wide. Oxides' gaps may be further off.", "relaxation_energies": "Missed. 20 were too large by 0.17 eV on average (53% of the measured mean), as an offset and not a factor, and the other hybrids' were larger still. In GaN about 0.07 eV of that comes from how the measured ones are defined. Changes within a host were good to 28%, and those over 0.1 eV had the right sign in 96% of pairs. Ten phonon energies were 37% too low, largely as they leave out the ions beyond the cell.", "light": "Missed. All 16 energies were too low, by 0.45 eV on average (17%; DD-r²SCAN's missed by 12% and HISS's by 11%) and by up to 1.3 in ZnO, though changes over 0.2 eV within a host all had the right sign. Ten widths in GaN were within 11% on average, but their order was unreliable.", "cross_sections": "Missed badly. 30 of 44 got a value. The 16 that release under three times their relaxation energy were off by a median factor of 10, and by up to 10⁵. The other 14 were off by a median factor of about 6,000, and by up to 10¹⁰ or more, nearly all too low, as were all 7 at attractive centres.", "barriers": "Missed. The cross-sections' own had a value for only 11, which missed by 0.02 eV on average, or as much as their size. Of the 16 classical barriers on the curves, 8 were under 0.1 eV, and the rest were 0.12 to 2.3 eV. So a high barrier or a small cross-section here doesn't show that the real capture is slow."}, "known_error": "A random sample, of 69 levels of 25 defects, was repeated in HSE06 in a cell about twice as large, at one k-point. In gaps over 2 eV the levels moved by 0.3% of the gap on average, the relaxation energies by 1.5% of their mean and the barriers by 5% of theirs. In narrower gaps those were 1.3%, 7% and 27%, the last mostly in a few cases. Cross-sections typically moved under twofold, but at worst by over 10⁵ (in Ge). By the later, fuller set of those repeats, about one in nine distances between the minima, and one in seven Huang–Rhys factors, moved by 10% or more. Searching 26 crossings in all coordinates changed their barriers by about 20% of their mean, and lowered 5 by over 0.1 eV. In a small cell, VASP's HSE06 repeated 172 sums of the two relaxation energies to 0.3% of their mean in the wider gaps, and to 0.5% in the narrower. In one more it ended in another electronic state, and was 55% higher. A barrier that rests on an extended curve is rough. Searching 61 defects again, with three times the random moves, found a lower state at 7 of their 183 stable charges (4%).", "definitions": "Q is the mass-weighted distance along the straight line from the higher charge's minimum (x = 0) to the lower's (x = 1). A charge's relaxation energy is its energy at the other's structure above its own minimum. Its phonon energy is from the cell's curvature along Q about that minimum, and its Huang–Rhys factor counts the phonons in its relaxation. A barrier on the curves is the least classical energy at which the two states meet, with the carrier at its band's edge. Tunnelling or a crossing off the line can make a real activation energy far lower, and a repulsive centre's field adds to it. Marcus's is (released − λ)²/4λ, for the mean relaxation energy λ, where the two are within twofold. A capture is inverted if it releases more than the final charge's relaxation energy. Light's energies are vertical ones, between the level and that band's edge. They're given where they lie in the gap and both charges keep the carrier on the defect, and don't show that it glows. A width is at half height, for a Gaussian. It takes one vibration along the line for all those in the cell, and so is narrower than they would give wherever soft and stiff ones both take part. A cross-section is for direct capture by many phonons alone, into one final structure, and is the coefficient over √(3kT/m), with the density-of-states mass. It leaves out capture through excited or hydrogen-like states, other vibrations, Auger capture and light, so a real one can be far larger. The carrier is taken to be in its band, though many oxides trap holes by themselves. A host's atom between the sites, with an empty site beside it, has sometimes just swung aside by about 1 Å, with its bonds whole. A small v is a vacancy.", "band_gap_eV": {"HSE06": 5.59, "DD-r²SCAN": 6.65, "HISS": 6.62, "r²SCAN": 4.91}, "level_above_valence_band_eV": {"HSE06": 5.08, "DD-r²SCAN": 5.59, "HISS": 5.58, "r²SCAN": 4.52}, "distance_between_the_minima_u½Å": {"HSE06": 1.6, "DD-r²SCAN": 1.54, "HISS": 1.5, "r²SCAN": 1.59}, "longest_move_of_an_atom_Å": {"HSE06": 0.12, "DD-r²SCAN": 0.12, "HISS": 0.12, "r²SCAN": 0.12}, "part_of_each_relaxation_energy_from_ions_beyond_the_cell_eV": 0.2, "states": [{"charge": 0, "net_spin_μB": 0, "structure_in_HSE06": "One Zr lies on a 4-fold site of Al, with 5 N at 1.99 to 2.82 Å. One Ca lies on a 4-fold site of Al, with 4 N at 2.19 to 2.22 Å. Those two atoms are 3.25 Å apart.", "relaxation_energy_eV": {"HSE06": 0.78, "DD-r²SCAN": 0.82, "HISS": 0.84, "r²SCAN": 0.77}, "phonon_energy_meV": {"HSE06": 44, "DD-r²SCAN": 48, "HISS": 50, "r²SCAN": 44}, "Huang_Rhys_factor": {"HSE06": 15.0, "DD-r²SCAN": 15.0, "HISS": 15.0, "r²SCAN": 15.0}}, {"charge": -1, "net_spin_μB": 1, "structure_in_HSE06": "One Zr lies on a 4-fold site of Al, with 5 N at 2.07 to 2.74 Å. One Ca lies on a 4-fold site of Al, with 4 N at 2.19 to 2.26 Å. Those two atoms are 3.22 Å apart.", "relaxation_energy_eV": {"HSE06": 0.74, "DD-r²SCAN": 0.8, "HISS": 0.82, "r²SCAN": 0.72}, "phonon_energy_meV": {"HSE06": 43, "DD-r²SCAN": 46, "HISS": 48, "r²SCAN": 42}, "Huang_Rhys_factor": {"HSE06": 14.0, "DD-r²SCAN": 15.0, "HISS": 15.0, "r²SCAN": 14.0}}], "electron_capture": {"reaction": "Ca_Al–Zr_Al(0) + e⁻ → Ca_Al–Zr_Al(-1)", "centre": "neutral", "energy_released_eV": {"HSE06": 0.52, "DD-r²SCAN": 1.06, "HISS": 1.04, "r²SCAN": 0.39}, "barrier_on_the_curves_eV": {"HSE06": 0.02, "DD-r²SCAN": 0.02, "HISS": 0.02, "r²SCAN": 0.04}, "Marcus's_barrier_eV": {"HSE06": 0.02, "DD-r²SCAN": 0.02, "HISS": 0.01, "r²SCAN": 0.04}, "emitted_light_eV": {"DD-r²SCAN": 0.26, "HISS": 0.22}, "absorbed_light_that_frees_the_carrier_eV": {"HSE06": 1.29, "DD-r²SCAN": 1.88, "HISS": 1.88, "r²SCAN": 1.15}, "direct_multiphonon_cross_section_at_300_K_cm²": {"HSE06": 7.4e-16, "DD-r²SCAN": 8.1e-16, "HISS": 8.7e-16, "r²SCAN": 3.4e-16}, "its_range_among_the_hybrids_in_decades": 0.1, "in_HSE06": {"coupling_eV_per_u½Å": 0.02, "coupling_taken_at": "Ca_Al–Zr_Al(-1)", "Sommerfeld_factor_at_300_K": 1.0, "coefficient_at_300_K_cm³_per_s": 1.6e-08, "cross_section_cm²": {"150 K": 1.1e-15, "450 K": 5.7e-16}, "its_activation_energy_near_300_K_eV": -0.02}}, "hole_capture": {"reaction": "Ca_Al–Zr_Al(-1) + h⁺ → Ca_Al–Zr_Al(0)", "centre": "attractive", "energy_released_eV": {"HSE06": 5.08, "DD-r²SCAN": 5.59, "HISS": 5.58, "r²SCAN": 4.52}, "barrier_on_the_curves_eV": {"HSE06": "over 2.5", "DD-r²SCAN": "over 2.5", "HISS": "over 2.5", "r²SCAN": "over 2.5"}, "Marcus's_barrier_eV": {"HSE06": "over 2.5", "DD-r²SCAN": "over 2.5", "HISS": "over 2.5", "r²SCAN": "over 2.5"}, "emitted_light_eV": {"HSE06": 4.3, "DD-r²SCAN": 4.77, "HISS": 4.74, "r²SCAN": 3.75}, "its_width_at_0_K_eV": {"HSE06": 0.51, "DD-r²SCAN": 0.53, "HISS": 0.54, "r²SCAN": 0.51}, "absorbed_light_that_frees_the_carrier_eV": {"DD-r²SCAN": 6.39, "HISS": 6.39}, "doubts_on_the_cross_section": "In HSE06 the capture releases over three times its relaxation energy, where one vibration gives far too little, and other routes usually take over. An attractive centre often captures much faster through its hydrogen-like states.", "direct_multiphonon_cross_section_at_300_K_cm²": {"HSE06": "under 1e-24", "DD-r²SCAN": "under 1e-24", "HISS": "under 1e-24", "r²SCAN": "under 1e-24"}, "in_HSE06": {"coupling_eV_per_u½Å": 0.023, "coupling_taken_at": "Ca_Al–Zr_Al(0)", "Sommerfeld_factor_at_300_K": 16.0}}, "agreement_between_methods": {"the_level_lies": {"in the gap's upper half": "HSE06, DD-r²SCAN, HISS and r²SCAN"}, "the_lower_barrier_on_the_curves_is": {"the electron's": "HSE06, DD-r²SCAN, HISS and r²SCAN"}, "the_electron's_capture_is": {"not inverted": "HSE06 and r²SCAN", "inverted": "DD-r²SCAN and HISS"}, "the_hole's_capture_is": {"inverted": "HSE06, DD-r²SCAN, HISS and r²SCAN"}, "range_of_λ_among_the_hybrids_as_percent_of_its_mean": 9}, "atoms_in_HSE06": {"orbital_that_takes_the_carrier": "By Löwdin's projections at x = 0.5 and one k-point, which can make like atoms differ, it has 64% on Zr1 (mostly d), and 3% on the half of the atoms that is furthest from the defect.", "bonds_and_near_distances_that_change_most_Å_from_0_to_-1": ["N1–Zr1 1.990 → 2.095", "N4–Zr1 2.061 → 2.152", "N8–Zr1 2.825 → 2.737", "N4–Ca1 3.093 → 3.031", "Al1–N4 1.926 → 1.882", "Al2–N2 1.886 → 1.842"], "columns": "atom | place at x = 0, in Å from the defect's middle | move to x = 1, in Å | moments at x = 0 and 1, in μB | Bader charges likewise", "nearest_atoms": ["Zr1 | -0.81 0.47 -1.32 | -0.04 0.03 -0.09 | 0.00 0.52 | 2.33 1.97", "Ca1 | 0.81 -0.47 1.32 | -0.07 0.03 -0.10 | 0.00 0.04 | 1.43 1.42", "N1 | -1.02 0.60 0.65 | -0.07 0.04 0.01 | 0.00 0.04 | -2.13 -2.22", "N2 | -2.49 -0.55 -1.84 | -0.05 -0.07 0.02 | 0.00 0.03 | -2.27 -2.33", "N3 | -0.77 2.45 -1.84 | 0.04 0.08 0.02 | 0.00 0.03 | -2.27 -2.33", "N4 | 0.93 -0.54 -1.76 | 0.05 -0.03 -0.03 | 0.00 0.04 | -2.29 -2.36", "N5 | 2.58 0.59 0.62 | 0.00 0.00 0.00 | 0.00 0.00 | -2.39 -2.40", "N6 | 0.79 -2.55 0.62 | 0.00 -0.01 0.00 | 0.00 0.00 | -2.39 -2.40", "N7 | 0.78 -0.45 3.54 | 0.00 0.00 -0.06 | 0.00 0.00 | -2.40 -2.41", "N8 | -0.77 0.45 -4.15 | 0.02 -0.01 0.00 | 0.00 0.02 | -2.47 -2.50", "Al1 | 0.85 -0.49 -3.69 | 0.02 -0.01 0.02 | 0.00 0.02 | 2.48 2.48", "Al2 | -2.36 -2.31 -1.18 | 0.00 -0.02 0.02 | 0.00 0.01 | 2.48 2.48"]}, "curves_in_HSE06": {"columns": "x | Q in u½Å | the cell's energy in eV above its own minimum, of Ca_Al–Zr_Al(0) | of Ca_Al–Zr_Al(-1). Brackets mark a point that the curve leaves out, as one charge's electrons are changing their state there or before it, and a dash one that wasn't obtained.", "points": ["-2.02 | -3.23 | 2.610 | –", "-1.50 | -2.40 | 1.408 | –", "-0.99 | -1.59 | 0.607 | (1.846)", "-0.49 | -0.78 | 0.144 | (1.168)", "0.00 | 0.00 | 0.000 | 0.541", "0.25 | 0.40 | 0.037 | 0.306", "0.50 | 0.80 | 0.146 | 0.137", "0.75 | 1.20 | 0.326 | 0.034", "1.00 | 1.60 | 0.576 | 0.000", "1.50 | 2.40 | 1.288 | 0.141", "2.04 | 3.26 | 2.335 | 0.601", "2.59 | 4.13 | 3.707 | 1.400", "3.16 | 5.05 | 5.468 | 2.599"]}, "host_crystal": {"primitive_cell_Å": ["3.1071 0.0000 0.0000", "-1.5536 2.6908 0.0000", "0.0000 0.0000 4.9789"], "supercell_matrix": [[-4, 0, 0], [1, -2, 2], [2, 5, 0]], "nearest_image_Å": 12.4, "means_over_directions_in_r²SCAN": {"optical_permittivity": 4.24, "static_permittivity": 8.23, "mean_longitudinal_optical_phonon_meV": 113}, "masses_of_one_band_and_valley_in_HSE06": {"electron": {"density_of_states": 0.3, "harmonic_mean": 0.3}, "hole": {"density_of_states": 1.6, "harmonic_mean": 0.64}}}, "run_times": ["HSE06 relaxation and search for lower electronic states in our DFT code, 3 runs (160 atoms): 18 to 29 s each on one H100.", "HSE06 in our DFT code: both charges' relaxations, the points of both curves, and the searches for lower electronic states (160 atoms): 145 s on one H100.", "HSE06 relaxation of the perfect supercell, and band edges in the primitive cell, in our DFT code (160 atoms): 16 s on one H200.", "HSE06 electron–phonon couplings with the band edges in our DFT code (160 atoms): 87 s on one H100.", "DD-r²SCAN in our DFT code: both charges' relaxations, the points of both curves, and the searches for lower electronic states (160 atoms): 164 s on one H100.", "DD-r²SCAN relaxation of the perfect supercell, and band edges in the primitive cell, in our DFT code (160 atoms): 17 s on one H200.", "HISS in our DFT code: both charges' relaxations, the points of both curves, and the searches for lower electronic states (160 atoms): 221 s on one H100.", "HISS relaxation of the perfect supercell, and band edges in the primitive cell, in our DFT code (160 atoms): 34 s on one H200.", "r²SCAN in our DFT code: both charges' relaxations, the points of both curves, and the searches for lower electronic states (160 atoms): 523 s on 32 vCPUs (AMD EPYC 9755).", "r²SCAN relaxation of the perfect supercell, and band edges in the primitive cell, in our DFT code (160 atoms): 12 s on one H200."]}